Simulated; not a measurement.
{"material": "amorphous Si₆₅Ca₂₄Al₁₁ oxynitride with 37% N", "nominal_atomic_percent": {"Al": 4.51, "Ca": 9.84, "N": 21.83, "O": 37.17, "Si": 26.65}, "how_its_cells_were_made": "The learned potential PET-MAD-S 1.6 cooled 6 melts of about 100 atoms (starting temperature 3800 to 4300 K) at 84 to 94 K/ps, with its pressure corrected to DFT's, to 45% of their starting temperature, and then to 300 K in a few ps. VASP, in r²SCAN+rVV10 without spin, then relaxed each glass's atoms and volume at 0 K. Springs kept the hot anions from pairing. So fast a quench leaves more disorder than a real glass has, and the composition may really crystallise or unmix.", "cell": "Number 1 of 6. One cell's values scatter about the glass's.", "atoms_in_the_cell": {"Al": 4, "Ca": 10, "N": 22, "O": 37, "Si": 27}, "structure": {"method": "A learned potential's quench, last relaxed in r²SCAN+rVV10 by our DFT code.", "cubic_cell_side_angstrom": 10.79, "positions_angstrom": {"Al": [[5.05, 1.43, 8.02], [10.47, 6.25, 3.96], [3.3, 10.5, 5.78], [7.98, 2.87, 7.25]], "Ca": [[5.68, 6.46, 0.53], [4.53, 9.56, 10.19], [10.1, 0.93, 2.68], [5.23, 8.11, 3.95], [0.05, 1.69, 7.06], [1.23, 8.75, 0.86], [8.27, 0.24, 10.16], [0.79, 8.05, 7.43], [2.96, 5.38, 4.59], [4.96, 6.03, 7.41]], "N": [[8.89, 4.99, 1.53], [10.33, 7.06, 0.13], [9.47, 5.13, 4.97], [0.68, 4.48, 0.54], [6.94, 3.99, 4.92], [8.79, 2.79, 3.16], [1.8, 9.38, 5.64], [9.27, 4.53, 9.82], [3.46, 1.25, 6.91], [8.16, 4.75, 7.38], [9.54, 9.49, 1.33], [9.59, 9.47, 4.46], [0.49, 2.63, 9.21], [1.46, 1.54, 2.23], [0.56, 0.96, 4.78], [10.23, 10.07, 6.84], [6.34, 2.22, 7.03], [8.88, 7.5, 6.87], [2.18, 4.99, 9.17], [8.61, 8.89, 9.45], [6.64, 6.14, 2.87], [3.25, 0.33, 4.04]], "O": [[5.18, 8.45, 1.46], [7.46, 6.54, 9.22], [8.72, 2.11, 8.72], [2.77, 4.31, 2.22], [4.88, 4.29, 3.38], [4.18, 2.0, 2.06], [1.09, 8.87, 3.01], [9.41, 2.31, 0.53], [2.04, 7.93, 9.4], [5.26, 2.01, 9.72], [2.55, 6.45, 0.73], [5.29, 6.16, 5.16], [9.24, 7.23, 3.04], [9.05, 2.6, 5.89], [6.5, 4.3, 9.51], [2.9, 10.76, 0.38], [0.94, 5.81, 2.88], [6.52, 10.37, 0.41], [7.45, 9.83, 6.28], [5.56, 10.52, 8.25], [7.41, 9.09, 2.88], [4.8, 9.47, 5.96], [0.09, 5.62, 7.34], [7.8, 7.39, 0.89], [5.56, 10.61, 2.84], [7.03, 2.86, 0.9], [2.51, 2.78, 4.58], [4.37, 3.71, 6.05], [4.33, 6.75, 9.56], [4.89, 4.14, 0.67], [1.81, 3.57, 6.84], [2.66, 2.66, 10.78], [2.67, 6.08, 6.81], [0.69, 7.16, 5.04], [3.15, 7.5, 4.0], [5.48, 1.83, 4.42], [6.34, 8.13, 7.77]], "Si": [[6.02, 9.56, 7.02], [9.33, 5.73, 6.58], [0.26, 10.2, 5.32], [2.56, 1.39, 1.02], [9.07, 8.93, 2.9], [8.97, 9.2, 6.1], [7.9, 5.01, 9.0], [5.82, 2.89, 5.6], [1.52, 3.63, 10.07], [5.92, 3.19, 10.55], [6.08, 5.21, 4.11], [1.68, 5.31, 1.58], [1.65, 5.07, 7.53], [8.5, 3.3, 1.62], [9.75, 2.9, 9.76], [8.64, 3.6, 4.63], [10.05, 5.43, 0.26], [8.1, 6.35, 2.15], [1.89, 1.37, 3.84], [9.11, 8.22, 0.16], [1.77, 8.24, 4.32], [6.28, 9.61, 1.78], [4.63, 0.96, 3.4], [4.22, 3.67, 2.07], [2.74, 6.55, 9.84], [3.04, 2.7, 6.15], [7.93, 7.85, 8.35]]}}, "density": {"method": "The volume that VASP's r²SCAN+rVV10 gave after the learned potential's quench.", "known_error": "It was 4% from the measured density (root mean square) in 45 oxide glasses and dense films.", "g_per_cm3": 2.86}, "thermal_conductivity": {"method": "Calculated by the harmonic theory of Allen and Feldman, in r²SCAN+rVV10 without spin, by our plane-wave PAW DFT code. That relaxed the cell's atoms again at its volume, to 0.003 eV/Å, and found its force constants by perturbation theory, at 500 eV and Γ. They were interpolated to 4×4×4 wavevectors, with the long-ranged forces of the Born charges. A mode's diffusivity sums its couplings to the others by the heat flux, and we gave that sum's delta function a Gaussian's standard deviation of 1.5 meV, which is four spacings of the lower half of the modes. The modes have Bose–Einstein statistics, and the structure is frozen at every temperature. Anharmonicity, the long free paths of sound waves, any electrons' heat and a film's interfaces are left out.", "known_error": "It usually reads low, and it failed its check on films. For about 55 bulk oxide glasses at room temperature, it gave a median 0.8 of the measured value, and 0.65 to 1.1 for eight in ten. About a quarter of those were measured as diffusivities, which we multiplied by our own heat capacities. For 19 oxide and nitride films the median was 0.8 too, but that range was 0.5 to 1.6, and it predicted the changes between one laboratory's films no better than assuming none. In–Zn and In–Ga–Zn oxides read 0.45 to 0.75, and no oxide of Hf or Zr could be checked. Other temperatures are nearly unchecked, and the cold values can be much lower still, as Si₃N₄'s was at 100 K.", "at_300_k_w_per_m_k": 0.955, "along_x_y_and_z_at_300_k_w_per_m_k": [0.947, 0.829, 1.09], "by_temperature_w_per_m_k": {"100 K": 0.43, "150 K": 0.633, "200 K": 0.777, "250 K": 0.879, "300 K": 0.955, "400 K": 1.06, "500 K": 1.12, "600 K": 1.16}}, "dielectric_response": {"method": "Perturbation theory in r²SCAN+rVV10 by our DFT code, on a shifted 2×2×2 mesh, with the ions' part from the harmonic modes at Γ. One soft mode can dominate that part in a cell.", "known_error": "These weren't themselves checked against measurements. In 356 oxide cells both constants were a median 2% above those of a method in VASP, whose static constant erred by about 25% against measured oxides. That one was 1.6 to 1.8 times too high for five of nine films with much La or Zr, and only 0.4 to 0.6 of the four highest measured constants, those of Nb₂O₅, SrTa₂O₆, LaLuO₃ and a bismuth borate.", "electronic_dielectric_constant": 3.11, "static_dielectric_constant": 8.49, "mean_born_charges_e": {"Al": 2.68, "Ca": 2.43, "N": -2.2, "O": -1.91, "Si": 3.12}}, "run_times": ["r²SCAN+rVV10 relaxation, perturbation theory with a field and Allen–Feldman sums in our DFT code (100 atoms): 423 s on 16 vCPUs (AMD EPYC)."]}